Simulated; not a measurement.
{"formula": "Fe3RhIr3", "space_group": "P6_3/m", "property": "orbital make-up of the electronic states", "method": {"name": "r²SCAN, with Löwdin's projections of the states", "program": "our DFT code", "known_error": "In our tests on 61 crystals, our DFT code and VASP agreed within 0.05 eV on a centre and 1 point on a share nine times in ten, but another choice of orbitals often changes a share by 10 to 60% of itself, and typically moves a centre by 0.1 eV, or by 0.3 for an early metal's d and 0.7 for a metal's p."}, "notes": ["Our DFT code projects the states on free atoms' orbitals, made orthogonal by Löwdin's method, and our own script averages over energy, so counts and shares are approximate.", "A shell's centre is the mean energy of the middle 80% of its filled states, over all its element's atoms, and its marks are the means around their 10% and 90% points. Its count includes its share of the bonds, so a formally empty shell has one too.", "Energies are from the Fermi level, and states are counted down to −12 eV. A shell may have gaps between its marks, so its centre is a mean and needn't be a level. Weight in a distant band can pull a mark far out, and the centre too.", "Densities of states are of both spins, and are converged to about 5%, except beside narrow peaks and in dips. Those at the Fermi level are averaged over about 0.1 eV, so beside a steep edge they take in its tail.", "The rest of the states lies in shells that aren't named, such as most elements' outer s, or in no orbital, as between the atoms. Most metals' empty p shells aren't projected on, so their neighbours' counts and shares take in part of that weight.", "These states are calculated without spin–orbit coupling, which would split Ir 5d.", "The remaining notes are on the crystal's structure and ground state.", "r²SCAN puts the magnetic metals Cr, Fe and Co too low in energy beside many of their compounds, so one that has been made can seem unstable, most of all where that element is among its competing phases.", "A non-collinear magnetic order, of which none was calculated, may be lower.", "r²SCAN can give a metal moments that are too large, or that the real one lacks, and can choose the wrong order."], "caution": "The crystal's structure or ground state is in some doubt; see the notes after the results.", "values": {"filled_shells": {"Fe 3d": {"electrons_per_atom": 6.5, "centre_eV": -3.54, "lower_mark_eV": -5.6, "upper_mark_eV": -1.1}, "Rh 4d": {"electrons_per_atom": 8.4, "centre_eV": -3.08, "lower_mark_eV": -5.5, "upper_mark_eV": -0.9}, "Ir 5d": {"electrons_per_atom": 8.0, "centre_eV": -3.67, "lower_mark_eV": -6.3, "upper_mark_eV": -1.0}}, "states_at_the_fermi_level_per_eV_per_atom": 0.74, "mean_states_per_eV_per_atom_in_ranges_from_the_fermi_level": {"−1.5 to 0 eV": 0.94, "−0.3 to 0 eV": 0.71, "0 to 0.3 eV": 0.79, "0 to 1.5 eV": 1.11}, "shares_at_the_fermi_level_percent": {"Ir 5d": 37, "Fe 3d": 36, "Rh 4d": 14, "the rest": 13}, "states_at_the_fermi_level_per_eV_per_atom_of_its_element": {"Fe 3d": 0.62, "Rh 4d": 0.73, "Ir 5d": 0.64}}, "structure": {"cell": {"a": 7.076, "c": 4.332}, "sites": [["Fe", "6h", 0.4714, 0.0949, 0.25], ["Rh", "2c", "1/3", "2/3", 0.25], ["Ir", "6h", 0.0386, 0.7952, 0.25]], "relaxed_in": "r²SCAN", "starting_structure": "a calculated one from the Alexandria database"}, "ground_state": {"method": "r²SCAN", "program": "our DFT code", "energy_above_hull_meV_per_atom": 103, "magnetic_order": "antiferromagnetic"}, "notes_on_the_results": {"notes": ["Within 1.5 eV of the Fermi level the density of states, per eV and atom and averaged over about 0.1 eV, is highest (1.37) at +1.40 eV. Within 1.5 eV of the Fermi level it is lowest (0.68) at −0.35 eV.", "The remaining notes are on the crystal's structure and ground state.", "In its magnetic order, a distortion shifts atoms by up to 0.02 Å, which is averaged out in the structure that is given."]}, "run_times": {"this_property": ["Our DFT code, r²SCAN single point with density of states (28 atoms, 144 k-points, 968-point k-mesh for the density of states, spin-polarised): 4.5 min on 16 vCPUs (Intel Xeon)."]}}